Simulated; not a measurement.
{"formula": "Sr7ZrSi6O21", "space_group": "R-3", "property": "dielectric response", "method": {"name": "r²SCAN perturbation theory, at 0 K", "program": "dft"}, "notes": ["The indices and the reflectance, at normal incidence, hold well below the gap and above the vibrations, and the polarisability is by Clausius and Mossotti's relation. A single permittivity is a mean over directions, and the single index and the reflectance follow from the mean electronic permittivity. The principal indices are listed lowest first, and the birefringence is their spread.", "Tensors have x along a and y in the plane of a and b, and a Born tensor is that of the atom at its site's listed position, with a row for each direction of the field. An element's sites are numbered in the structure's order.", "The listed frequencies are harmonic, at Γ and transverse, with each degenerate set given once, and a negative one is imaginary. Stability away from Γ wasn't calculated.", "The remaining notes are on the crystal's structure and ground state.", "The gap in r²SCAN is typically 20 to 30% too narrow, by our tests."], "caution": "Some of these results are doubtful; see the notes after them.", "values": {"static_permittivity": null, "electronic_permittivity": 2.88, "ionic_permittivity": null, "refractive_index": 1.7, "principal_refractive_indices": [1.696, 1.698, 1.698], "birefringence": 0.002, "reflectance_below_the_gap": 0.067, "electronic_polarisability_Å3_per_formula_unit": 46.8, "static_permittivity_tensor": null, "electronic_permittivity_tensor": [[2.88, 0, 0], [0, 2.88, 0], [0, 0, 2.88]], "born_charges_e": [{"site": "Sr1", "mean": 2.5, "tensor": [[2.46, -0.07, 0], [0.07, 2.46, 0], [0, 0, 2.57]]}, {"site": "Sr2", "mean": 2.47, "tensor": [[2.32, 0.05, 0.03], [-0.01, 2.62, -0.02], [0.1, -0.07, 2.47]]}, {"site": "Zr", "mean": 5.16, "tensor": [[5.28, 0.37, 0], [-0.37, 5.28, 0], [0, 0, 4.92]]}, {"site": "Si", "mean": 3.09, "tensor": [[2.97, 0, 0.08], [0.24, 3.25, -0.24], [-0.08, -0.2, 3.05]]}, {"site": "O1", "mean": -1.98, "tensor": [[-1.69, -0.59, -0.37], [-0.72, -2.65, -0.73], [-0.29, -0.58, -1.61]]}, {"site": "O2", "mean": -2.12, "tensor": [[-1.76, 0.34, -0.32], [0.36, -2.44, 1.1], [-0.36, 1.05, -2.16]]}, {"site": "O3", "mean": -1.92, "tensor": [[-2.14, 0.16, -0.3], [0.16, -1.8, 0.08], [-0.38, 0.1, -1.81]]}, {"site": "O4", "mean": -1.81, "tensor": [[-1.77, 0.11, -0.22], [0.09, -1.66, -0.19], [-0.27, -0.26, -2.0]]}], "infrared_active_frequencies_cm-1": [-51, -7, 37, 71, 86, 93, 100, 116, 141, 151, 160, 164, 174, 177, 203, 211, 235, 243, 290, 291, 355, 358, 401, 425, 466, 473, 486, 501, 545, 573, 843, 858, 908, 921, 1006, 1010, 1011, 1018], "permittivity_that_each_adds": null, "other_optical_frequencies_cm-1": [82, 92, 104, 107, 135, 141, 146, 178, 189, 214, 275, 278, 304, 313, 352, 362, 388, 396, 453, 459, 508, 513, 635, 636, 917, 929, 930, 1002, 1020, 1058], "highest_polar_longitudinal_frequency_cm-1": 1066}, "structure": {"cell": {"a": 13.467, "c": 9.712}, "sites": [["Sr", "3a", 0, 0, 0], ["Sr", "18f", 0.0284, 0.4522, 0.3222], ["Zr", "3b", 0, 0, 0.5], ["Si", "18f", 0.0553, 0.2198, 0.2612], ["O", "9e", 0.5, 0, 0], ["O", "18f", 0.0077, 0.8743, 0.6164], ["O", "18f", 0.0355, 0.7412, 0.7845], ["O", "18f", 0.073, 0.8909, 0.1394]], "relaxed_in": "r²SCAN", "starting_structure": "a calculated one from the Materials Project"}, "ground_state": {"method": "r²SCAN", "program": "dft", "energy_above_hull_meV_per_atom": 24, "magnetic_order": "none"}, "notes_on_the_results": {"notes": ["The static permittivity is too unsure to count as a result. A vibration at Γ is imaginary, at 51i cm⁻¹, so in r²SCAN the crystal would distort, unless zero-point motion or heat holds it. The ions' response holds only at a minimum. Moving the atoms along the vibration at 51i cm⁻¹ would lower the space group to R3. From the electrons and the real vibrations alone, the static permittivity would be 12.8 in the plane of a and b and 8.21 along c, with a mean of 11.3. That leaves out a polar vibration that came out imaginary or at zero, so a real crystal's value may be far higher for a field along that vibration's dipole.", "The lowest optical vibration's kinetic energy is 56% O and 37% Sr, and the highest one's 62% O and 38% Si.", "By site, the lowest vibration's kinetic energy is 28% O1, 24% O4, 21% Sr2 and 16% Sr1.", "The structure's symmetry forbids piezoelectricity."], "on_the_method": {"known_error": "In our tests against measurements, in r²SCAN, electronic permittivities under 5, in transition metals' compounds, were typically 10% off (4 crystals)."}}, "run_times": {"this_property": ["r²SCAN DFPT Γ-point phonons, permittivity and Born charges with their ground state (35 atoms, 3×3×3 k-mesh, further k-points of its own for the field's response): 2.3 min on 16 vCPUs (Intel Xeon)."]}}